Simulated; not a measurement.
{"formula": "TaRu3Al2", "space_group": "P4/mmm", "property": "Bader charges", "method": {"name": "r²SCAN, with Bader's analysis of the density", "program": "our DFT code", "known_error": "In our tests on over 100 crystals, our DFT code's and VASP's mean charges of an element differed by 0.01 e in the median, and by about 0.3 e at most, in perchlorates, where our DFT code's match a calculation with all the electrons."}, "notes": ["Sites are numbered by element in the order of the structure's list, and are given only where an element's atoms differ by 0.05 e or more.", "A Bader charge is not an oxidation state: in a salt it's usually smaller, and in an alloy it also counts how the atoms share the space.", "Our own script averages the atoms' charges, and gives any maximum of the density on a bond between two like atoms of a non-metal or metalloid to those atoms.", "Electrons between the atoms, as in an electride, count as an atom's unless the density has a maximum there.", "The values leave out spin–orbit coupling."], "values": {"mean_charges_e": {"Ta": 1.4, "Ru": -1.77, "Al": 1.95}, "charges_of_unlike_sites_e": {"Ru1": -2.27, "Ru2": -1.52}, "mean_basin_volumes_Å3": {"Ta": 12.2, "Ru": 20.5, "Al": 5.6}}, "structure": {"cell": {"a": 3.072, "c": 9.01}, "sites": [["Ta", "1a", 0, 0, 0], ["Ru", "1d", 0.5, 0.5, 0.5], ["Ru", "2h", 0.5, 0.5, 0.1707], ["Al", "2g", 0, 0, 0.3439]], "relaxed_in": "r²SCAN", "starting_structure": "a calculated one from the Alexandria database"}, "ground_state": {"method": "r²SCAN", "program": "our DFT code", "energy_above_hull_meV_per_atom": 52, "magnetic_order": "none"}, "run_times": {"this_property": ["Our DFT code, r²SCAN single point with Bader charges (6 atoms, 1,014 k-points): 12 s on 4 vCPUs (AMD EPYC)."]}}